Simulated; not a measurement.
{"formula": "Sc8Sn2Te", "space_group": "C2/m", "property": "plasma frequency and Fermi velocity", "method": {"name": "r²SCAN", "program": "The DFT code and BoltzTraP2 26.3.1", "known_error": "In our tests on 28 metals, its plasma frequencies missed the measured ones by 13% in the median and were mostly too high, most of all in the magnets Fe and FeSn, at 1.7 and 2.6 times the measured."}, "notes": ["BoltzTraP2 interpolated the bands from 2248 irreducible k-points. The sums over the Fermi surface are at 300 K, without spin–orbit coupling. The plasma frequency is Drude's, unscreened. All electrons are taken to have one mean free path λ, which isn't calculated. Correlations that make electrons heavier are left out.", "These are the figures of the magnetic order that is given, and can change much with that order."], "caution": "The crystal's structure or ground state is in some doubt; see the notes after the results.", "values": {"plasma_frequency_eV": 1.06, "rms_fermi_velocity_1e5_m_per_s": 1.32, "resistivity_times_mean_free_path_1e-16_ohm_m2": 63.0, "lowest_plasma_frequency_eV": 0.82, "highest_plasma_frequency_eV": 1.16, "resistivity_times_mean_free_path_along_best_axis_1e-16_ohm_m2": 51.4, "resistivity_times_mean_free_path_along_worst_axis_1e-16_ohm_m2": 99.4}, "structure": {"cell": {"a": 17.298, "b": 4.818, "c": 6.254, "beta": 91.24}, "sites": [["Sc", "4i", 0.0922, 0, 0.4406], ["Sc", "4i", 0.1628, 0, 0.916], ["Sc", "4i", 0.2808, 0, 0.3505], ["Sc", "4i", 0.4654, 0, 0.261], ["Sn", "4i", 0.332, 0, 0.8098], ["Te", "2a", 0, 0, 0]], "relaxed_in": "r²SCAN", "starting_structure": "a calculated one from the Alexandria database"}, "ground_state": {"method": "r²SCAN", "program": "dft", "energy_above_hull_meV_per_atom": 111, "magnetic_order": "antiferromagnetic", "kind_of_order_is_decided_in_this_method": false}, "notes_on_the_results": {"notes": ["The plasma frequency is 1.16 eV at 33° from [10−1], 1.15 along b and 0.82 at 17° from [101], with a root mean square of 1.06. On their own k-mesh, these sums have 0.58 states per eV and atom at the Fermi level.", "The resistivity times λ is 51.4 × 10⁻¹⁶ Ω m² along b, 55.3 at 34° from c and 99.4 at 15° from [101], with a harmonic mean of 63.0.", "The remaining notes are on the crystal's structure and ground state.", "The magnetic order is undecided, since the lowest states are too close to rank with confidence. DFT often gives a metal weak moments that the real one lacks, so this one's may not be real."]}, "run_times": {"this_property": ["r²SCAN single point with band energies, 13 runs (22 atoms, 160 k-points, spin-polarised): from 81 s (bands at 44 k-points) to 6.2 min (bands at 420 k-points) on 16 vCPUs, summing to 44 min.", "BoltzTraP2, band interpolation and Boltzmann transport, 5 runs (22 atoms, 32 bands): from 4 s (44 irreducible k-points) to 29 s (2,248 irreducible k-points) on 4 vCPUs (Intel Xeon), summing to 52 s.", "Together these used 12 vCPU-hours."]}}